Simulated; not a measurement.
{"molecule": "WF5(OEt)", "what": "The cross section and rate for the ionisation of ethoxopentafluorotungsten by electrons, with its polarisability, in the gas", "formula": "C2H5F5OW", "ligands": {"OEt": "ethoxo"}, "about": "Each species is calculated as one molecule in vacuum, in its lowest form found. Molecules are chosen to fill series, and some have never been made.", "series": ["The ions of WF5X, in the gas"], "method": {"structure": "The lowest form found of the neutral, a singlet, from starts that the learned potential OrbMol-v2 proposed. It was relaxed in ωB97X-D3(BJ), in PySCF.", "cross_section": "The binary-encounter-Bethe (BEB) model of Kim and Rudd (Phys. Rev. A 50, 3954), a formula with no fitted constant, on the binding and kinetic energies of Hartree–Fock orbitals from PySCF 2.15.1. Those are in def2-TZVP. The level with the largest share (94%) of the orbital that ωB97X-D3(BJ)'s ion lacks is moved to ωB97M-V's vertical ionisation energy, as is any that lies above that, and the others keep Hartree–Fock's energies, which are often too deep. The rates depend strongly on those levels, so they're rougher than the peak. It's the total over all the ions that a collision gives, but leaves out excitation followed by autoionisation. Orbitals of like energies are listed together. Atoms beyond Ne have that basis uncontracted, and SBKJC core potentials, after Huo and Kim (Chem. Phys. Lett. 319, 576). Ionisation from those cores is left out.", "on_G₀W₀'s_levels": "The same sum, on ωB97X-D3(BJ)'s orbitals in that basis, with their binding energies from PySCF's G₀W₀ (density-fitted, by analytic continuation), and with no level moved. Each estimates a band of the photoelectron spectrum, without spin–orbit coupling, though beyond about 20 eV a real band often breaks up into satellites. Levels that DFT puts deeper than 40 eV only keep DFT's energies, and are marked so. A level's make-up is Löwdin's, in the free atoms' orbitals.", "dipole_and_polarisability": "ωB97M-V without its VV10 term, in PySCF, with all electrons in x2c-TZVPPall and diffuse functions. The polarisability is the electronic part alone, from the dipole in small static fields."}, "checks_against_measurements": ["On 1 measured peak cross section of a transition metal's compound, BEB on Hartree–Fock's levels is off by 0.30 Å² (2.0%), but that is too few to judge. BEB on G₀W₀'s levels is off by 9.7%.", "The rates, and the cross sections away from the peak, aren't checked.", "On 23 measured first photoelectron bands of transition metals' compounds (mostly closed shells), G₀W₀ is off by a mean of 0.25 eV (2.6%) and at most 0.7 eV, which passes the limit of 5% that was set beforehand. Their deeper levels aren't checked.", "On 16 measured polarisabilities (of hydrides, halides, three metallocenes and OsO4), ωB97M-V is off by a mean of 0.31 Å³ (3.6%), which passes the limit of 6% that was set beforehand, as do its trends. It had no case like this one, so this counts as unchecked."], "vertical_ionisation_energy_eV": {"ωB97M-V": 12.24, "PBE0-D3(BJ)": 12.02, "r²SCAN-D4": 11.67, "B2GP-PLYP-D3(BJ)": 12.37}, "Hartree–Fock_orbitals_[binding_eV,kinetic_eV,electrons]": [[14.0, 41.9, 2], [14.2, 51.7, 2, "moved to the ionisation energy"], [15.5, 31.6, 2], [15.8, 46.0, 2], [17.2, 71.4, 2], [17.4, 87.5, 4], [17.6, 74.6, 2], [18.1, 85.8, 6], [18.3, 72.0, 4], [18.7, 80.3, 2], [19.0, 70.7, 2], [19.1, 62.6, 2], [20.5, 65.8, 8], [21.3, 68.4, 2], [21.6, 77.5, 2], [24.6, 42.9, 2], [28.8, 41.4, 2], [38.5, 74.3, 2], [42.9, 107.6, 6], [43.9, 103.3, 4], [61.1, 50.7, 6], [101.6, 37.3, 2], [307.4, 436.0, 4], [561.9, 794.4, 2], [716.2, 1013.4, 10]], "BEB_cross_section_Å²": {"15 eV": 0.218, "20 eV": 1.53, "30 eV": 5.81, "50 eV": 10.6, "70 eV": 12.6, "100 eV": 13.5, "200 eV": 12.3, "500 eV": 8.07, "1000 eV": 5.12}, "its_peak": {"eV": 110, "Å²": 13.6}, "BEB_rate_coefficient_for_Maxwellian_electrons_m³_per_s": {"kT = 2 eV": {"value": 4e-17, "with_the_methods'_highest_and_lowest_ionisation_energies": [3.9e-17, 4.9e-17]}, "kT = 3 eV": {"value": 5.9e-16, "with_the_methods'_highest_and_lowest_ionisation_energies": [5.8e-16, 6.6e-16]}, "kT = 5 eV": {"value": 6.7e-15, "with_the_methods'_highest_and_lowest_ionisation_energies": [6.6e-15, 7e-15]}, "kT = 10 eV": {"value": 5.5e-14, "with_the_methods'_highest_and_lowest_ionisation_energies": [5.5e-14, 5.6e-14]}}, "on_G₀W₀'s_levels": {"G₀W₀_levels_[binding_eV,kinetic_eV,electrons,make-up]": [[12.7, 60.6, 2, "45% O 2p, 26% C 2p"], [12.8, 52.3, 2, "35% O 2p, 27% H 1s"], [14.3, 58.3, 2, "36% F 2p, 28% C 2p"], [14.6, 39.2, 2, "45% C 2p, 33% H 1s"], [14.6, 90.0, 4, "97% F 2p"], [14.7, 76.9, 2, "76% F 2p"], [15.3, 87.6, 6, "98% F 2p"], [15.5, 74.6, 4, "73% F 2p"], [15.8, 82.2, 2, "91% F 2p"], [16.0, 71.8, 2, "67% F 2p"], [16.4, 69.8, 2, "65% F 2p"], [16.9, 51.0, 2, "42% F 2p, 31% C 2p"], [17.6, 67.2, 6, "65% F 2p"], [18.0, 48.7, 2, "29% F 2p, 22% O 2p"], [18.4, 78.4, 2, "74% F 2p"], [18.6, 54.4, 2, "23% F 2p, 22% C 2p"], [21.9, 44.2, 2, "30% C 2s, 25% H 1s"], [25.3, 43.3, 2, "51% C 2s, 23% H 1s"], [32.4, 74.6, 2, "66% O 2s"], [36.3, 108.9, 6, "94% F 2s"], [37.1, 104.0, 4, "84% F 2s"], [54.3, 50.3, 6, "96% W 5p", "DFT's"], [90.1, 37.5, 2, "97% W 5s", "DFT's"], [281.3, 435.5, 4, "99% C 1s", "DFT's"], [525.2, 793.8, 2, "100% O 1s", "DFT's"], [674.3, 1012.9, 10, "100% F 1s", "DFT's"]], "BEB_cross_section_Å²": {"15 eV": 0.317, "20 eV": 2.96, "30 eV": 8.23, "50 eV": 13.7, "70 eV": 15.8, "100 eV": 16.6, "200 eV": 14.8, "500 eV": 9.54, "1000 eV": 6.01}, "its_peak": {"eV": 103, "Å²": 16.6}, "BEB_rate_coefficient_for_Maxwellian_electrons_m³_per_s": {"kT = 2 eV": 7e-17, "kT = 3 eV": 1e-15, "kT = 5 eV": 1.1e-14, "kT = 10 eV": 7.8e-14}, "agreement": "Its first level, at 12.65 eV, is 3% above ωB97M-V's vertical ionisation energy. Its peak is 22% above that on Hartree–Fock's levels, and its rate at kT = 3 eV is 72% above theirs."}, "in_ωB97M-V": {"dipole_moment_D": 4.93, "mean_polarisability_Å³": 11.6}, "atoms_in_ωB97X-D3(BJ)_Å": "W 0.000 0.000 0.000; F -0.016 0.772 1.694; F 0.007 -0.702 -1.708; F -1.849 0.025 -0.063; F 1.853 0.102 -0.062; F -0.006 1.739 -0.644; C 1.843 -2.734 2.015; C 0.373 -2.364 1.997; O 0.070 -1.606 0.827; H 2.474 -1.833 2.023; H 2.105 -3.342 1.137; H 2.059 -3.319 2.922; H -0.279 -3.250 1.978; H 0.095 -1.735 2.858", "run_times": ["ωB97X-D3(BJ) relaxations of a neutral species, with its vibrations, and its single points in four functionals and with spin–orbit coupling, and its ions at that structure, its Hartree–Fock orbitals and its dipole in small fields, in PySCF (14 atoms): 1,869 s on 8 vCPUs (AMD EPYC).", "ωB97X-D3(BJ) single points of a neutral and its cation, with the neutral's Hartree–Fock orbitals and G0W0 levels, in PySCF (14 atoms): 158 s on 8 vCPUs (AMD EPYC)."]}